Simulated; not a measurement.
{"formula": "Mg3ZnTe4", "space_group": "P-43m", "property": "Bader charges", "method": {"name": "r²SCAN+rVV10, with Bader's analysis of the density", "program": "our DFT code", "known_error": "In our tests on over 100 crystals, our DFT code's and VASP's mean charges of an element differed by 0.01 e in the median, and by about 0.3 e at most, in perchlorates, where our DFT code's match a calculation with all the electrons."}, "notes": ["A Bader charge is not an oxidation state: in a salt it's usually smaller, and in an alloy it also counts how the atoms share the space.", "Our own script averages the atoms' charges, and gives any maximum of the density on a bond between two like atoms of a non-metal or metalloid to those atoms.", "The values leave out spin–orbit coupling.", "The remaining notes are on the crystal's structure and ground state.", "The gap in r²SCAN+rVV10 is typically 20 to 30% too narrow, by our tests.", "With spin–orbit coupling a gap in r²SCAN+rVV10 is usually too narrow, so it needn't be nearer the real one than the gap without."], "structure": {"cell": {"a": 6.352}, "sites": [["Mg", "3c", 0, 0.5, 0.5], ["Zn", "1a", 0, 0, 0], ["Te", "4e", 0.2421, 0.2421, 0.2421]], "relaxed_in": "r²SCAN+rVV10", "starting_structure": "a calculated one from the Alexandria database"}, "values": {"mean_charges_e": {"Mg": 1.6, "Zn": 0.64, "Te": -1.36}, "mean_basin_volumes_Å3": {"Mg": 7.6, "Zn": 17.2, "Te": 54.1}}, "ground_state": {"method": "r²SCAN+rVV10", "program": "our DFT code", "energy_above_hull_meV_per_atom": 15, "magnetic_order": "none"}, "run_times": {"this_property": ["Our DFT code, r²SCAN+rVV10 single point with Bader charges (8 atoms, 256 k-points): 16 s on 4 vCPUs (AMD EPYC)."]}}